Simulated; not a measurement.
{"formula": "NaTa3O8", "space_group": "Ibam", "property": "point defect", "of": {"defect": "Ta vacancy", "site": ["Ta", "8j", 0.2395, 0.2628, 0]}, "method": {"name": "HSE06 supercell at one k-point, with the atoms held where r²SCAN left them after a search in PBEsol, and corrected for its size", "program": "VASP 6.6.1, with our DFT code for the band gap and the permittivities, and pydefect 0.10.1 for the correction"}, "notes": ["Only the nearest neighbours are listed, so longer bonds may be left out.", "In such a compound of Ta, HSE06's gap may be too wide as well as too narrow, and the levels' depths err with it.", "The remaining notes are on the crystal's structure and ground state.", "A real form can lie above another if it is made at high pressure or temperature. DFT can also misrank two forms, as r²SCAN puts rutile above anatase, and hcp Co above bcc.", "In a wide-gap oxide of Ti, V, Nb, Ta, Mo or W, the gap in r²SCAN is typically 0 to 15% below the measured edge of absorption, by our tests."], "caution": "Some of these results are doubtful; see the notes after them.", "structure": {"cell": {"a": 7.244, "b": 10.411, "c": 7.024}, "sites": [["Na", "4a", 0, 0, 0.25], ["Ta", "4b", 0.5, 0, 0.25], ["Ta", "8j", 0.2395, 0.2628, 0], ["O", "8j", 0.0112, 0.8272, 0], ["O", "8j", 0.115, 0.4298, 0], ["O", "16k", 0.1947, 0.358, 0.2968]], "relaxed_in": "r²SCAN", "starting_structure": "a measured one from the Crystallography Open Database"}, "values": {"host_band_gap_eV": 4.23, "stable_charges": [3, 2, 1, -1, -5], "further_charges_may_be_stable": true, "transition_levels": [{"charges": "+3/+2", "above_valence_band_eV": 0.76, "below_conduction_band_eV": 3.47}, {"charges": "+2/+1", "above_valence_band_eV": 1.37, "below_conduction_band_eV": 2.86}, {"charges": "+1/-1", "above_valence_band_eV": 1.81, "below_conduction_band_eV": 2.42}, {"charges": "-1/-5", "above_valence_band_eV": 2.44, "below_conduction_band_eV": 1.79}]}, "ground_state": {"method": "r²SCAN", "program": "our DFT code", "energy_above_hull_meV_per_atom": 8, "magnetic_order": "none"}, "notes_on_the_results": {"notes": ["Charges from +3 to −5 were calculated, in a supercell of 96 atoms whose images lie 10.1 Å apart. There, at one mean-value k-point, away from Γ, VASP relaxed 86 defect structures with PBEsol, and then, with r²SCAN, the best at each charge that the defect held. A relaxation stops, often at its first step in the second functional, once it is predicted to gain under 4 meV more in the first or 8 meV in the second, and that gain is counted. One that runs out of steps may have up to 50 meV left. The size correction (after Kumagai and Oba) uses a static permittivity of 22 to 74 by axis. Of two sites it is on the one that is lowest at a charge of −5, by 0.21 eV in PBEsol. Its other charges were started only there, and on another site its levels may differ.", "VASP then ran HSE06 on nine of the defect's structures and on the perfect cell, with the atoms held. Those are the states that were stable in r²SCAN or might become so, and the hybrid hasn't tested any other charge. The valence-band top is the perfect cell's highest level, moved by r²SCAN's step from its k-point to the true top, and the gap of 4.2 eV is HSE06's by our DFT code. These values leave out spin–orbit coupling, which hardly changes the ground state's gap.", "As the Fermi level rises through the gap, the defect's charge goes from +3 to +2, then +1, then −1, then −5. (+3/+2) lies 0.76 eV above the valence-band top and 3.47 eV below the conduction-band bottom. (+2/+1) lies 1.37 eV above the valence-band top and 2.86 eV below the conduction-band bottom. (+1/−1) lies 1.81 eV above the valence-band top and 2.42 eV below the conduction-band bottom. It takes more than one electron at once (negative U), and there the charge 0 lies 0.15 eV higher. (−1/−5) lies 2.44 eV above the valence-band top and 1.79 eV below the conduction-band bottom. It takes more than one electron at once (negative U), and there the charge −2 lies 0.39 eV higher, −3 lies 0.26 eV higher and −4 lies 0.55 eV higher.", "Counting from the valence-band top, the study from r²SCAN's energies, in the same gap, has (+3/+2) at 0.99 eV; (+2/0) at 1.53 eV; (0/−1) at 1.91 eV; (−1/−5) at 2.33 eV.", "At a charge of −5, its 7 nearest O (at first 1.93 to 2.33 Å away) move by up to 0.4 Å outwards. At a charge of −1, one O atom nearby moves 1.8 Å, into the empty site, and then has 2 O at 1.43 to 1.47 Å, while one other O atom moves 1.1 Å towards the site. At a charge of +1, one O atom nearby moves 1.7 Å, into the empty site, and then has 2 O at 1.44 Å, while 2 other O atoms move 0.9 to 1.1 Å, and 5 atoms have between them formed 3 O–O bonds of 1.43 to 1.48 Å. At a charge of +2, with one unpaired electron and 79% of the atoms' spin on two O, one O atom nearby moves 3.0 Å, into the empty site, and then has 2 O at 1.43 Å, while one other O atom moves 2.3 Å, and 5 atoms have between them formed 3 O–O bonds of 1.36 to 1.44 Å. At a charge of +3, one O atom nearby moves 3.0 Å, into the empty site, and then has 2 O at 1.40 Å, while one other O atom moves 2.3 Å, and 5 atoms have between them formed 3 O–O bonds of 1.30 to 1.41 Å.", "At a charge of +2, HSE06 leaves a force of 1.7 eV/Å, net of any in the perfect cell, on an atom, so that state might gain up to some tenths of an eV by relaxing.", "At a charge of −3 or above, the vacancy's holes can bond the anions around it in many ways. So further starting structures brought those anions together, or moved one towards the empty site. The most promising new structures, if any, were also relaxed in r²SCAN, and count where it finds them clearly lower. A still lower one isn't ruled out. At a charge of −5 the correction for the cell's size is 2.2 eV. It takes the charge as a point, and hasn't been tested here at so high a charge, so what rests on that state is less sure than usual.", "The study in r²SCAN has these doubts, which the hybrid hasn't tested. With the Fermi level at the conduction-band bottom, Na on Ta's site and a distant vacancy of Na together cost 1.4 eV less, so there this vacancy may turn into such a pair.", "The remaining notes are on the crystal's structure and ground state.", "The crystal lies 8 meV per atom above another structure of this formula, one built by analogy with a form of LiTa₃O₈, in space group C2/c."], "on_the_method": {"known_error": "This sort of defect wasn't checked systematically, but donors' levels deeper than 0.1 eV were 0.3 eV from measured ones on average, and anion vacancies' 0.5 eV."}}, "run_times": {"this_property": ["Our DFT code, r²SCAN single point (24 atoms, 48 k-points): 17 s on 4 vCPUs (Intel Xeon Platinum 8488C).", "Our DFT code, HSE06 single point with band energies (24 atoms, 3×3×3 k-mesh, bands at 3 k-points): 69 s on 16 vCPUs (Intel Xeon).", "Our DFT code, r²SCAN single point with band energies (24 atoms, 4×4×4 k-mesh, bands at 4 k-points): 18 s on 4 vCPUs (Intel Xeon).", "Our DFT code, r²SCAN DFPT Γ-point phonons, permittivity and Born charges with their ground state (24 atoms, 48 k-points, further k-points of its own for the field's response): 2.7 min on 4 vCPUs (Intel Xeon 6975P-C).", "pydefect, finite-size charge corrections, 104 runs: 2 to 4 s each on 4 vCPUs, summing to 4.3 min.", "Its runs, timed or not, include those on the perfect crystal, and the semilocal search for the defect's structures."]}}